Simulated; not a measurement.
{"formula": "CoTi2O2(PO4)2", "space_group": "P2_1/c", "property": "surface energy and band edges", "of": {"face": "(0 0 1)", "termination": "Ti, with 2 O at 0.19 Å beneath it as cut"}, "method": {"name": "r²SCAN+U (U = 2.3 eV on Co and 1.4 eV on Ti) on a slab", "program": "dft"}, "notes": ["The cut breaks 11.0 Ti–O (1.91 to 2.16 Å) and 3.7 Co–O (2.09 Å) bonds per nm², for the two new faces together.", "In the slab, the orbitals that have a U started from the crystal's own filling. The free atoms were slightly shaken. The outer ions' other fillings weren't searched, and one may lie lower.", "The slab is bare and stoichiometric. A learned potential (PET-OMat) chose its cut and starting positions, from which r²SCAN+U relaxed it.", "The remaining notes are on the crystal's structure and ground state.", "In our tests on oxides, the gap in r²SCAN with a U missed measured ones by 0.5 eV on average, and was about as often too wide as too narrow.", "r²SCAN+U can choose the wrong magnetic order, or give one to a crystal that really has none."], "caution": "Some of these results are doubtful; see the notes after them.", "values": {"surface_energy_J_per_m2": null, "ionisation_energy_eV": null, "electron_affinity_eV": null}, "structure": {"cell": {"a": 7.364, "b": 7.393, "c": 7.298, "beta": 119.11}, "sites": [["Co", "2a", 0, 0, 0], ["Ti", "4e", 0.267, 0.2231, 0.791], ["P", "4e", 0.2463, 0.6239, 0.9963], ["O", "4e", 0.0574, 0.7495, 0.4081], ["O", "4e", 0.2235, 0.0027, 0.3182], ["O", "4e", 0.2327, 0.1629, 1.0039], ["O", "4e", 0.2576, 0.5111, 0.1775], ["O", "4e", 0.4411, 0.7401, 0.0746]], "relaxed_in": "r²SCAN+U (U = 2.3 eV on Co and 1.4 eV on Ti)", "starting_structure": "a calculated one from the Materials Project", "slab": {"atoms": 60, "thickness_A": 12.8, "surface_cell": {"a": 7.36, "b": 7.39, "gamma": 90.0}}}, "ground_state": {"method": "r²SCAN+U", "program": "dft", "energy_above_hull_meV_per_atom": 0, "magnetic_order": "ferromagnetic", "kind_of_order_is_decided_in_this_method": false}, "notes_on_the_results": {"notes": ["The slab, or the cell that it's set against, may not have kept the crystal's state of spins and orbitals. So its figures are unreliable, and none is given as a value.", "The remaining notes are on the crystal's structure and ground state.", "The magnetic order is undecided, since the lowest states are too close to rank with confidence."], "on_the_method": {"known_error": "None applies, since it gives no value."}}, "run_times": {"this_property": ["The learned potential PET-OMat, first guess at the structure, which DFT may not use (30 atoms): 17 s on 4 vCPUs (AMD EPYC).", "The learned potential PET-OMat, screening and relaxations of candidate slabs, 4 runs: from 2.6 min (at most 96 atoms, 1 face) to 11 min (at most 96 atoms, 10 faces) on 16 vCPUs (AMD EPYC), summing to 23 min.", "r²SCAN+U relaxation in a fixed cell, 8 runs (spin-polarised): from 33 s (30 atoms, 36 k-points, 6 steps) to 13 min (60 atoms, 9 k-points, cell with vacuum, 10 steps) on 16 vCPUs, summing to 36 min.", "r²SCAN+U single point, 10 runs (spin-polarised): from 15 s (30 atoms, 36 k-points) to 3.1 min (90 atoms, 9 k-points, cell with vacuum) on 16 vCPUs, summing to 8.7 min.", "r²SCAN+U single point with band energies, 3 runs (spin-polarised): from 21 s (30 atoms, 3×3×3 k-mesh, bands at 1 k-point) to 5.5 min (90 atoms, 9 k-points, bands at 20 k-points, cell with vacuum) on 16 vCPUs (Intel Xeon), summing to 11 min.", "r²SCAN+U single point with band energies (30 atoms, 20 k-points, bands at 1 k-point, spin-polarised): 31 s on 4 vCPUs (Intel Xeon).", "HSE06 single point with band energies (30 atoms, 20 k-points, bands at 1 k-point, spin-polarised): 97 s on 16 vCPUs (AMD EPYC).", "HSE06 single point, 2 runs (60 atoms, 4 k-points, spin-polarised, cell with vacuum): 2.0 to 2.9 h each on 16 vCPUs.", "Together these used 99 vCPU-hours.", "These runs were for 3 cuts of its faces together."]}}